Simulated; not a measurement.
{"formula": "Ge2SiO6", "space_group": "C2/c", "property": "point defect", "of": {"defect": "interstitial H"}, "method": {"name": "HSE06 supercell at one k-point, with the atoms held where r²SCAN left them after a search in PBEsol, and corrected for its size", "program": "VASP 6.6.1, with our DFT code for the band gap and the permittivities, and pydefect 0.10.1 for the correction", "known_error": "Hydrogen's levels were 0.09 eV from measured ones on average in eight semiconductors, though in wide gaps it came out deep where a shallow state is also seen."}, "notes": ["Charges from +1 to −1 were calculated, in a supercell of 72 atoms whose images lie 10.6 Å apart. There, at one mean-value k-point, away from Γ, VASP relaxed eleven defect structures with PBEsol, and then, with r²SCAN, the best at each charge that the defect held. A relaxation stops, often at its first step in the second functional, once it is predicted to gain under 4 meV more in the first or 8 meV in the second, and that gain is counted. One that runs out of steps may have up to 50 meV left. The size correction (after Kumagai and Oba) uses a static permittivity of 4.0 to 5.1 by axis.", "Only its likeliest places were calculated, so a lower one may have been missed. Only the nearest neighbours are listed, so longer bonds may be left out.", "The remaining notes are on the crystal's structure and ground state.", "The crystal's structure is within 0.1 Å of space group Ibam.", "The gap in r²SCAN is typically 20 to 30% too narrow, by our tests."], "caution": "Some of these results are doubtful; see the notes after them.", "structure": {"cell": {"a": 10.689, "b": 11.198, "c": 5.162, "beta": 118.77}, "sites": [["Ge", "8f", 0.2495, 0.0839, 0.378], ["Si", "4e", 0, 0.2509, 0.25], ["O", "8f", 0.0983, 0.3329, 0.537], ["O", "8f", 0.0989, 0.169, 0.1604], ["O", "8f", 0.2485, 0.0496, 0.7076]], "relaxed_in": "r²SCAN", "starting_structure": "a calculated one from the Alexandria database"}, "values": {"host_band_gap_eV": 5.9, "stable_charges": [1, -1], "transition_levels": [{"charges": "+1/-1", "above_valence_band_eV": 4.52, "below_conduction_band_eV": 1.38}]}, "ground_state": {"method": "r²SCAN", "program": "our DFT code", "energy_above_hull_meV_per_atom": 76, "magnetic_order": "none"}, "notes_on_the_results": {"notes": ["VASP then ran HSE06 on three of the defect's structures and on the perfect cell, with the atoms held. Those are the states that were stable in r²SCAN or might become so, and the hybrid hasn't tested any other charge. The valence-band top is the perfect cell's highest level, moved by r²SCAN's step from its k-point to the true top, and the gap of 5.9 eV is HSE06's by our DFT code.", "As the Fermi level rises through the gap, the defect's charge goes from +1 to −1. (+1/−1) lies 4.52 eV above the valence-band top and 1.38 eV below the conduction-band bottom. It takes more than one electron at once (negative U), and there the charge 0 lies 0.27 eV higher.", "Counting from the valence-band top, the study from r²SCAN's energies, in the same gap, has (+1/−1) at 4.41 eV.", "At a charge of +1, it has 1 O at 1.00 Å. At a charge of −1, it has 1 Ge at 1.57 Å.", "At a charge of −1 at least one starting structure didn't settle, or rearranged the whole cell, and is left out.", "HSE06 often makes so wide a gap too narrow, by a few tenths of an eV or, in the widest, by over 2 eV, so levels may lie further from one edge or both than is given, and one just inside the true gap may be missed."]}, "run_times": {"this_property": ["Our DFT code, r²SCAN single point, 2 runs (18 atoms): 11 s (45 k-points) and 33 s (144 k-points) on 4 vCPUs (Intel Xeon).", "Our DFT code, HSE06 single point with band energies (18 atoms, 18 k-points, bands at 1 k-point): 44 s on 16 vCPUs (AMD EPYC).", "Our DFT code, r²SCAN single point with band energies (18 atoms, 81 k-points, bands at 4 k-points): 22 s on 4 vCPUs (Intel Xeon Platinum 8488C).", "Our DFT code, r²SCAN DFPT Γ-point phonons, permittivity and Born charges with their ground state (18 atoms, 45 k-points, further k-points of its own for the field's response): 25 s on 16 vCPUs (AMD EPYC).", "pydefect, finite-size charge corrections, 14 runs: 2 to 4 s each on 4 vCPUs, summing to 41 s.", "Its runs, timed or not, include those on the perfect crystal, and the semilocal search for the defect's structures."]}}